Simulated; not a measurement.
{"formula": "Hf6CoTe2", "space_group": "P-62m", "property": "electric field gradients and quadrupole couplings", "method": {"name": "r²SCAN", "program": "dft", "known_error": "In our tests on 74 crystals, none a known magnet or with a U, 83 quadrupole couplings lay typically 10% from the measured ones, but small ones can be far off, and in four salts with nearly degenerate d orbitals Fe's Mössbauer splittings were mostly 1.6 to 3 times too large."}, "notes": ["The gradients are for atoms at rest. Vzz is the tensor's principal value of largest size. A coupling is the size of eQVzz/h, for the isotope's tabulated quadrupole moment Q (Stone, IAEA, INDC(NDS)-0833, 2021). A site's number counts its element's sites in the structure's order.", "Spin–orbit coupling is left out, which can move the gradients at and beside Hf and Te. In our tests it moved some heavy elements' by next to nothing, and Bi's in Bi₂Se₃ by over half.", "The gradients are those of the magnetic state, whose order, uneven filling of the orbitals or slight distortion can give a site a gradient or an asymmetry that the structure's symmetry forbids. Where it makes a site's atoms differ, the largest is given. An NQR line leaves out the hyperfine field of that order, which would split it."], "caution": "Some of these results are doubtful; see the notes after them.", "values": {"sites": {"Hf1": {"Vzz_1e21_V_per_m2": -20.4, "asymmetry": 0.92, "isotope": "177Hf", "quadrupole_coupling_size_MHz": 1660, "highest_NQR_line_MHz": 323}, "Hf2": {"Vzz_1e21_V_per_m2": -14.3, "asymmetry": 0.42, "isotope": "177Hf", "quadrupole_coupling_size_MHz": 1162, "highest_NQR_line_MHz": 244}, "Co": {"Vzz_1e21_V_per_m2": 4.36, "asymmetry": 0.0, "Vzz_axis": "along c", "isotope": "59Co", "quadrupole_coupling_size_MHz": 44.3, "highest_NQR_line_MHz": 9.49}, "Te": {"Vzz_1e21_V_per_m2": -9.98, "asymmetry": 0.0}}}, "structure": {"cell": {"a": 7.68, "c": 3.576}, "sites": [["Hf", "3f", 0.4014, 0, 0], ["Hf", "3g", 0.7626, 0, 0.5], ["Co", "1a", 0, 0, 0], ["Te", "2d", "1/3", "2/3", 0.5]], "relaxed_in": "r²SCAN", "starting_structure": "a calculated one from the Alexandria database"}, "ground_state": {"method": "r²SCAN", "program": "dft", "energy_above_hull_meV_per_atom": 6, "magnetic_order": "antiferromagnetic", "kind_of_order_is_decided_in_this_method": false}, "notes_on_the_results": {"notes": ["At Co, a coarser mesh of k-points changes the gradient by 12%.", "By Löwdin's projections, Co's d orbitals hold 7.87 electrons, and dxy + dx²−y² − (dxz + dyz)/2 − dz² is +0.08, with z along the axis of Vzz. These counts move charge from anions to cations, so they compare only between sites with like neighbours, and to about 0.03 electron. A positive imbalance makes Vzz more positive, but uneven p orbitals, which aren't counted, often outweigh it.", "At Hf1, Hf2 and Te, a coarser mesh of k-points may change the gradient by up to a quarter, or by 0.04 × 10²¹ V/m² where it is small.", "Where the asymmetry is near 1, Vzz's sign and axis say little.", "The remaining notes are on the crystal's structure and ground state.", "The magnetic order is undecided, since the lowest states are too close to rank with confidence. DFT often gives a metal weak moments that the real one lacks, so this one's may not be real."]}, "run_times": {"this_property": ["r²SCAN single point with electric field gradients, 2 runs (18 atoms, spin-polarised): 8.7 min (576 k-points) and 9.6 min (245 k-points) on 16 vCPUs (AMD EPYC).", "r²SCAN single point (18 atoms, 512 k-points, spin-polarised): 9.4 min on 16 vCPUs (AMD EPYC).", "Together these used 7.4 vCPU-hours."]}}